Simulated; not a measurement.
{"formula": "Rb2Cu2TiS4", "space_group": "P4_2/mcm", "property": "electric field gradients and quadrupole couplings", "method": {"name": "r²SCAN", "program": "dft", "known_error": "In our tests on 74 crystals, 83 quadrupole couplings of various elements lay typically 10% from the measured ones, and within 25% four times in five, though small ones can be far off."}, "notes": ["The gradients are for atoms at rest. Vzz is the tensor's principal value of largest size. A coupling is the size of eQVzz/h, for the isotope's tabulated quadrupole moment Q (Stone, IAEA, INDC(NDS)-0833, 2021).", "The remaining notes are on the crystal's structure and ground state.", "r²SCAN puts Cu's and Ag's filled d levels too high, so such a compound's gap is typically 0.6 to 1.1 eV too narrow, and can close."], "structure": {"cell": {"a": 5.591, "c": 13.294}, "sites": [["Rb", "4i", 0.2611, 0.2611, 0], ["Cu", "4e", 0, 0.5, 0.25], ["Ti", "2b", 0, 0, 0.25], ["S", "8o", 0.2387, 0.2387, 0.3454]], "relaxed_in": "r²SCAN", "starting_structure": "a measured one from the Crystallography Open Database"}, "values": {"sites": {"Rb": {"Vzz_1e21_V_per_m2": -2.59, "asymmetry": 0.44, "isotope": "87Rb", "quadrupole_coupling_size_MHz": 8.36, "highest_NQR_line_MHz": 4.31}, "Cu": {"Vzz_1e21_V_per_m2": 1.8, "asymmetry": 0.38, "Vzz_axis": "along c", "isotope": "63Cu", "quadrupole_coupling_size_MHz": 9.59, "highest_NQR_line_MHz": 4.91}, "Ti": {"Vzz_1e21_V_per_m2": 1.31, "asymmetry": 0.0, "isotope": "49Ti", "quadrupole_coupling_size_MHz": 7.83, "highest_NQR_line_MHz": 1.68}, "S": {"Vzz_1e21_V_per_m2": 5.22, "asymmetry": 0.46, "isotope": "33S", "quadrupole_coupling_size_MHz": 8.76, "highest_NQR_line_MHz": 4.53}}}, "ground_state": {"method": "r²SCAN", "program": "dft", "energy_above_hull_meV_per_atom": 0, "magnetic_order": "none"}, "notes_on_the_results": {"notes": ["By Löwdin's projections, Cu's d orbitals hold 9.76 electrons, and dxy + dx²−y² − (dxz + dyz)/2 − dz² is −0.01, with z along the axis of Vzz. These counts move charge from anions to cations, so they compare only between sites with like neighbours, and to about 0.03 electron. A positive imbalance makes Vzz more positive, but uneven p orbitals, which aren't counted, often outweigh it."]}, "run_times": {"this_property": ["r²SCAN single point with electric field gradients (18 atoms, 100 k-points): 21 s on 4 vCPUs (AMD EPYC).", "r²SCAN single point (18 atoms, 100 k-points): 30 s on 4 vCPUs (AMD EPYC).", "Together these used 3.4 vCPU-minutes."]}}